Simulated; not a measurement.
{"fragment": "SiH2I2", "formula": "SiH2I2", "covered_by": "iPr-amd*, 2 in the cell, or 1.3 a nm²", "abbreviations": {"iPr-amd": "N,N'-diisopropylacetamidinate, C8H17N2"}, "face": "NiSi(111)", "about": "Part of a network of reactions for the thermal atomic layer deposition of NiSi on itself. The slab was cut from the crystal at rev-vdW-DF2's lattice (a = 5.156, b = 3.364, c = 5.600 Å), and is 8.2 Å thick, with its lowest 57% of atoms held and Ni and Si outermost. In rev-vdW-DF2 it had the lowest surface energy, by only 1 to 3%, of 39 endings of 9 low-index faces that aren't polar, each in its smallest cell, at chemical potentials midway between those of the film's equilibria with its two neighbouring solids. In rev-vdW-DF2's tests of this slab with Cl, CO and an adatom, a finer k-mesh than the energies' moved an energy of adsorption by up to 0.01 eV (0.8%), a wider cell (where the site was the same) by 0.009 eV (0.7%), and more held layers by 0.03 eV (2.3%), where the percentages are of those energies' mean size.", "method": "Plane-wave PAW DFT in our DFT code. rev-vdW-DF2 made the structures and vibrations, from starts that learned potentials proposed, and r²SCAN+rVV10, optB88-vdW and RPBE are single points on those structures. optB88-vdW is close kin to rev-vdW-DF2, so their agreement shows little. RPBE has no dispersion, so it binds large fragments too weakly, to the slab and to each other. A star marks what is adsorbed. Energies are electronic, with no zero-point energy unless they say so. PET-MAD ran with D3 dispersion. The slab is Ni56Si64, with its lowest 68 atoms held, in a cell of 1.54 nm² by 27.5 Å, with a dipole correction. Its k-mesh is 2×2 shifted for structures and 3×3 shifted for energies, which are extrapolated from a Gaussian smearing of 0.2 eV. Each energy had a search for lower electronic states. rev-vdW-DF2's also tested for a magnet, and the other methods have spin only where it found one. In a bond or a structure the slab's atoms are marked (s) and the layer's (l), and z is from the slab's highest atom under the layer alone. Atoms count as bonded within 1.22 times the sum of their covalent radii plus 0.1 Å, and hollows of different stacking aren't told apart. Wavenumbers are with the slab held still, so by the reduced mass the stretch of a bond to one of its atoms is too low, by up to about half where that atom is much the lighter. The layer is held still too, so the stretch of a heavy atom's bond to one of its light atoms can be several times too low. The layer's copies are spectators, and whatever the equation names is added to them. Every structure has that same count, which stay whole on the slab but are arranged anew, and its energy is taken against the layer alone, as its own search arranged it, which needn't be the lowest way. What is added can squeeze the spectators into the rest of a small cell, which can cost more than on a wide face at this coverage. Only a metal atom that is added, bare or in a complex, may bond to spectators, and not if one of its ligands is their like. Any other bond to one counts as another species, and so as another step. Whether such a layer would form, or last at a process's temperature, isn't tested here.", "the_layer_alone_in_rev-vdW-DF2": {"copies_by_their_bonds": {"N to 1 Ni; N to 1 Si": 2}}, "known_errors": ["Against 9 binding energies of H, O and small molecules on Ru, Rh and Ir, derived from measurements, the mean absolute error was 0.33 eV (29% of the mean size) in rev-vdW-DF2, 0.49 (43%) in r²SCAN+rVV10, 0.33 (29%) in optB88-vdW and 0.29 (25%) in RPBE. In rev-vdW-DF2, all of them were too strong. RPBE's error is mostly that of NH₃ and two alkanes, which it binds too weakly or not at all. In rev-vdW-DF2, 7 differences between them of over 0.2 eV (0.61 on average) were 25% off, and 100% had the right sign. So rev-vdW-DF2 missed our pass mark (0.2 eV and 25%, with differences under 50% off and 85% right in sign). Trends between faces are barely tested. No measured case had a halogen, a precursor or a large ligand, or was on Mo or a compound.", "That check is of clean faces. Among spectators only two values were checked, water's binding among O on Ru and CO's barrier to burning among O on Rh (with 0.44 of a layer, against the measured 0.5), and the mean absolute error was 0.18 eV (20% of the mean size) in rev-vdW-DF2, 0.33 (37%) in r²SCAN+rVV10, 0.18 (21%) in optB88-vdW and 0.27 (30%) in RPBE. These are too few for a pass.", "A lower arrangement may exist. A fragment that is no step's reactant has seldom had such a start.", "Of 161 random states and tops on covered faces, a search twice as long from another seed found one lower by over 0.1 eV for 29 (18%), by 1.12 eV at most, and only a higher one for 25. It found one for 1 of the 2 that had none.", "In 14 random cases with no spin in the narrower cells, VASP's r²SCAN+rVV10 gave the saddles' heights over their two ends within 0.008 eV of this program's on average (1.0% of their mean size), and 0.04 eV at worst."], "search": "The learned potential PET-MAD relaxed 56 starts, and then 48 changes to the lowest. The starts brought the free molecule down onto the layer or into a hole in it, or took its poses from the clean face, so a lower form may lie behind a barrier. Some were set aside, as one of the slab's atoms left its site (1 start). Another learned potential relaxed the lowest again. DFT relaxed 5 of the proposed structures.", "reaction": "SiH2I2(g) → SiH2I2*", "its_energy_eV": {"covered": {"rev-vdW-DF2": -0.63, "r²SCAN+rVV10": -0.65, "optB88-vdW": -0.81, "RPBE": 0.36, "range": "1.17 eV, 191% of their mean size (0.18 eV without RPBE)", "signs": "differ, but only by RPBE's"}, "clean": {"rev-vdW-DF2": -0.68, "r²SCAN+rVV10": -0.73, "optB88-vdW": -0.75, "RPBE": 0.23}}, "rise_from_the_clean_face_eV": {"rev-vdW-DF2": 0.05, "r²SCAN+rVV10": 0.07, "optB88-vdW": -0.06, "RPBE": 0.14, "range": "0.20 eV, of values near zero (0.13 eV without RPBE)", "signs": "differ"}, "entrance": "PET-MAD pressed the molecule through the layer onto the slab and lifted it off in several ways, and DFT relaxed only the highest point of the lowest one or two, with the height of its centre held and springs that keep its bonds from stretching far, which can raise it. A point whose layer then moved by over 0.8 Å is passed over, so the easiest way in may be lower. It lay 5.5 Å from the slab, and at -0.26 eV against the free molecule in rev-vdW-DF2. So no clear barrier over the gas was seen, but the potential may hide one further in. The layer moved by up to 0.5 Å in that relaxation, so a point further in may lie higher.", "in_rev-vdW-DF2": {"bonded": "it lies clear of the slab", "bonded_on_the_clean_face": "I to 1 Si", "bonds_to_the_slab_Å": "none, and the nearest contact is 3.07 Å", "own_bonds_Å": {"I1–Si2": 2.47, "Si2–H3": 1.49, "Si2–H4": 1.49, "Si2–I5": 2.47}, "bader_charge_e": -0.05, "bader_charges_e": {"I1": -0.52, "Si2": 2.23, "H3": -0.62, "H4": -0.62, "I5": -0.52}, "work_function_eV": {"the_layer_alone": 3.34, "with_it": 3.71}, "wavenumbers_cm-1": "21 22 26 32 36 83 90 297 351 482 617 712 830 2151 2190", "to_the_nearest_spectators_Å": ["I1–H(l) 3.13", "I5–H(l) 3.16"], "structure_Å": "I1 0.00 0.00 4.66; Si2 -1.78 -1.06 3.31; H3 -1.18 -2.13 2.48; H4 -2.46 0.01 2.52; I5 -3.41 -2.06 4.88; H(l) -1.25 2.63 3.50; H(l) -3.95 -4.49 2.92"}, "notes": ["Some of the clean face's values are from a cell of another width.", "SiH2I2* is bound differently on the clean face (I to 1 Si), so the two faces' values are of unlike states."], "doubts": ["Some of these results are doubtful; see the notes after them."], "notes_on_the_results": {"doubts": ["In rev-vdW-DF2 1 of 5 starts of SiH2I2* didn't stay as they were. The lowest of those became SiHI2* + H*, 0.78 eV below the given state, which may be short-lived.", "In rev-vdW-DF2 1 of 3 starts of SiH2I2* on the clean face didn't stay as they were. The lowest of those became SiH2I* + I*, 1.44 eV below the given state, which may be short-lived."]}, "run_times": ["a search for a fragment's layers with the learned potential PET-MAD (228 atoms): 4,192 s on 16 vCPUs (AMD EPYC).", "anneals by molecular dynamics, and relaxations with a learned potential, and not DFT (174 atoms): 88 s on one shared H100.", "relaxations with a learned potential, and not DFT, 2 runs (174 to 179 atoms): 2 to 4 s each on one shared H100.", "rev-vdW-DF2 relaxation of a slab in our DFT code, 9 runs (174 to 179 atoms): 318 to 1,022 s each on 16 vCPUs (AMD EPYC).", "rev-vdW-DF2 single point on a slab in our DFT code, with a search for lower electronic states, 6 runs (174 to 179 atoms): 58 to 1,393 s each on 16 vCPUs (AMD EPYC, Intel Xeon).", "a search for a fragment's poses with the learned potential PET-MAD (125 atoms): 638 s on 16 vCPUs (Intel Xeon).", "a search for a fragment's poses among spectators with the learned potential PET-MAD (179 atoms): 2,795 s on 16 vCPUs (Intel Xeon).", "r²SCAN+rVV10 single point on a slab in our DFT code, with a search for lower electronic states, 4 runs (174 to 179 atoms): 340 to 1,406 s each on 16 vCPUs (AMD EPYC, Intel Xeon).", "optB88-vdW single point on a slab in our DFT code, with a search for lower electronic states, 4 runs (174 to 179 atoms): 146 to 336 s each on 16 vCPUs (AMD EPYC, Intel Xeon).", "RPBE single point on a slab in our DFT code, with a search for lower electronic states, 4 runs (174 to 179 atoms): 66 to 119 s each on 16 vCPUs (AMD EPYC, Intel Xeon).", "rev-vdW-DF2 force constants of an adsorbate by finite differences in our DFT code (179 atoms): 870 s on 16 vCPUs (AMD EPYC).", "rev-vdW-DF2 relaxation with a molecule's height held in our DFT code, with the learned potential PET-MAD choosing the steps, 2 runs (179 atoms): 175 to 283 s each on 16 vCPUs (AMD EPYC, Intel Xeon)."]}